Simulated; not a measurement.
{"formula": "WMo2Te4Se2", "space_group": "P3m1", "property": "spin–orbit splittings at the band edges", "method": {"name": "r²SCAN with spin–orbit coupling", "program": "dft", "known_error": "In our tests on 11 semiconductors with no atom heavier than tellurium, r²SCAN's split-off energies were typically 5% under the measured ones (in Carrier and Wei, arXiv:cond-mat/0403409), while its gaps are usually too narrow, and its spin splittings have had only one test against measurement (Sakano et al., arXiv:1205.3005)."}, "notes": ["The bands, and so the gap, were made self-consistent with spin–orbit coupling, with no atom moved.", "The remaining notes are on the crystal's structure and ground state.", "With spin–orbit coupling a gap in r²SCAN+rVV10 is usually too narrow, so it needn't be nearer the real one than the gap without."], "caution": "The crystal's structure or ground state is in some doubt; see the notes after the results.", "values": {"r²SCAN_gap_without_the_coupling_eV": 0.26, "r²SCAN_gap_with_the_coupling_eV": 0.0}, "structure": {"cell": {"a": 3.457, "c": 21.456}, "sites": [["W", "1a", 0, 0, 0], ["Mo", "1a", 0, 0, 0.3676], ["Mo", "1b", "1/3", "2/3", 0.6838], ["Te", "1b", "1/3", "2/3", 0.0854], ["Te", "1b", "1/3", "2/3", 0.2825], ["Te", "1b", "1/3", "2/3", 0.4528], ["Te", "1b", "1/3", "2/3", 0.9146], ["Se", "1a", 0, 0, 0.6088], ["Se", "1a", 0, 0, 0.7589]], "relaxed_in": "r²SCAN+rVV10", "starting_structure": "a calculated one from the Alexandria database"}, "ground_state": {"method": "r²SCAN+rVV10", "program": "dft", "energy_above_hull_meV_per_atom": 66, "magnetic_order": "none"}, "notes_on_the_results": {"notes": ["With the coupling any gap is under 0.05 eV in this functional, so there are no band edges to tell of.", "HSE06 with the coupling keeps a gap, of 0.14 eV.", "The remaining notes are on the crystal's structure and ground state.", "Another structure of this formula, one from the Materials Project in space group P3m1 too but with its atoms arranged differently, lies 24 meV per atom below the crystal.", "In r²SCAN+rVV10, a gap as narrow as this crystal's is often half the real one, or less."]}, "run_times": {"this_property": ["r²SCAN single point, 2 runs (9 atoms): 12 s (98 k-points) and 15 s (225 k-points) on 4 vCPUs (AMD EPYC).", "r²SCAN single point with band energies, 2 runs (9 atoms, 144 k-points): 12 s (bands at 10 k-points) and 29 s (bands at 78 k-points) on 4 vCPUs (AMD EPYC).", "r²SCAN+SOC single point with band energies (9 atoms, 144 k-points, with a search for the band edges over many further k-points): 58 s on 16 vCPUs (AMD EPYC).", "Together these used 20 vCPU-minutes."]}}